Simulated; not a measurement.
{"step": "Mo(NH)F* + H* → Mo(NH)* + HF*", "face": "β-Mo₂N(001)", "about": "Part of a network of reactions for the thermal atomic layer deposition of Mo2N on itself. The slab was cut from the crystal at rev-vdW-DF2's lattice (a = 4.244, c = 7.987 Å), and is 10.3 Å thick, with its lowest 67% of atoms held and Mo and N outermost. In rev-vdW-DF2 it had the lowest surface energy of 12 endings with the film's own formula, of 8 low-index faces that aren't polar, each in its smallest cell. In rev-vdW-DF2's tests of this slab with Cl, CO and an adatom, a finer k-mesh than the energies' moved an energy of adsorption by up to 0.03 eV (1.3%), a wider cell (where the site was the same) by 0.01 eV (0.4%), and more held layers by 0.01 eV (0.6%), where the percentages are of those energies' mean size. In rev-vdW-DF2 3.5% of the bulk crystal's phonon modes are imaginary, down to 125i cm⁻¹, so it may distort, though this slab didn't. By that functional's static energies this ending would take up more N wherever the film is stable, so a lone fragment here binds to a face that would probably be partly covered. Vibrations are taken on a rigid slab, so by the reduced mass the stretch of a bond to one of its N, other than H's, can be a quarter or more too low. The film is taken to be this form of the crystal, though it may grow in another, or be amorphous.", "method": "Plane-wave PAW DFT in our DFT code. rev-vdW-DF2 made the structures and vibrations, from starts that learned potentials proposed, and r²SCAN+rVV10, optB88-vdW and RPBE are single points on those structures. optB88-vdW is close kin to rev-vdW-DF2, so their agreement shows little, and RPBE has no dispersion, so it binds large fragments too weakly. A star marks what is adsorbed. Each fragment is alone in its cell on a clean face, where a film that grows is crowded and rough. Energies are electronic, with no zero-point energy unless they say so. The slab is Mo72N36, with its lowest 72 atoms held, in a cell of 1.08 nm² by 27.5 Å, with a dipole correction. Its k-mesh is 2×2 shifted for structures and 3×3 shifted for energies, which are extrapolated from a Gaussian smearing of 0.2 eV. Each energy had a search for lower electronic states. rev-vdW-DF2's also tested for a magnet, and the other methods have spin only where it found one. Wavenumbers are with the slab held still, so by the reduced mass the stretch of a bond to one of its atoms is too low, by up to about half where that atom is much the lighter. Reactants and products are each at their lowest found, and apart, from runs that aren't among those timed here. Atoms count as bonded within 1.22 times the sum of their covalent radii plus 0.1 Å, and hollows of different stacking aren't told apart.", "search": "The learned potential PET-MAD began 36 scans and 80 guesses with the bonds half made, and refined the lowest, which it also tried at 24 other places. Another learned potential climbed from 32 copies of the lowest tops. A second search began from a low pose of Mo(NH)F* that DFT had relaxed. DFT tried 5 of the lowest paths, and a lower one may exist. Moves between sites and conformers are taken to be faster than the step. One calculator jumped between all these structures, which is the likely cause of any warning on its trajectory's energy.", "known_errors": ["Against 15 barriers of small molecules on Ru, Rh, Ir and NiAl, derived from measurements (three are those of functionals that match molecular beams, one of them RPBE), the mean absolute error was 0.41 eV (46% of the mean size) in rev-vdW-DF2, 0.50 (55%) in r²SCAN+rVV10, 0.35 (39%) in optB88-vdW and 0.16 (18%) in RPBE. On average rev-vdW-DF2 put the 7 from the gas 0.56 eV (77%) too low, the 5 splittings on the surface 0.29 eV (31%) too low and the 3 recombinations 0.28 eV (22%) too high. In rev-vdW-DF2, 29 differences between them of over 0.2 eV (0.87 on average) were 58% off, and 86% had the right sign. So rev-vdW-DF2 missed our pass mark (0.2 eV and 25%, with differences under 50% off and 85% right in sign). RPBE met it. Trends between faces are barely tested. No measured case had a halogen, a precursor or a large ligand, or was on Mo or a silicide.", "In all 26 whole reactions that were checked against tabulated enthalpies (of metal halides, carbonyls and RuO₄), all four methods put the way from the gaseous precursor to the film too far uphill, by a mean 1.6 to 1.9 eV a molecule (47% to 57% of the mean size). Their spread doesn't show this error, and how it's shared among the steps is unknown.", "A random 162 steps were searched again on PET-MAD alone, about three times as hard and from another seed. In rev-vdW-DF2 its top was over 0.1 eV lower (about 14% of a typical barrier) in 24, and that much higher in 11. Only 10 of the lower ones were converged saddles that lead to the products, and those were at most 0.5 eV lower.", "As a test of the program alone, VASP made r²SCAN+rVV10 single points on the same structures for 1099 steps of smaller fragments without spin. Its barriers differed from our DFT code's by a mean 0.004 eV (0.6% of their mean size), and by at most 0.03."], "outcome": "The top is a saddle that was converged on DFT's forces, with a negative curvature along its mode. DFT relaxations from its two sides gave the structures before and after it. Those could stop at 0.05 eV/Å, so either may be a shelf and no true minimum.", "top_above_the_reactants_eV": {"rev-vdW-DF2": 2.65, "r²SCAN+rVV10": 2.8, "optB88-vdW": 2.64, "RPBE": 2.47, "range": "0.33 eV, 12% of their mean size (0.16 eV without RPBE)"}, "reaction_energy_eV": {"rev-vdW-DF2": 2.51, "r²SCAN+rVV10": 2.68, "optB88-vdW": 2.51, "RPBE": 2.37, "range": "0.31 eV, 12% of their mean size (0.17 eV without RPBE)", "signs": "agree"}, "rates": {"about": "By transition-state theory, at kT/h over the highest in free energy of the top and the two sides, with no tunnelling, diffusion or count of equivalent paths. Where two fragments meet, a constant is per site, and is to be multiplied by both coverages. The adsorbate's atoms vibrate harmonically on a rigid slab, with imaginary modes and those under 50 cm⁻¹ raised to that, which understates the entropy of what is loosely bound.", "°C": [200, 300, 400], "forward": {"rev-vdW-DF2_zero_point_change_to_the_top_eV": 0.07, "rev-vdW-DF2_prefactor_over_the_top_at_300_°C_per_s": "4.4e+13", "log10_rate_constant_per_s": {"rev-vdW-DF2": [-15.4, -10.3, -6.7], "r²SCAN+rVV10": [-17.0, -11.6, -7.8], "optB88-vdW": [-15.3, -10.2, -6.6], "RPBE": [-13.4, -8.7, -5.3], "range": [3.6, 2.9, 2.5], "range_without_RPBE": [1.7, 1.4, 1.2]}}, "backward": {"rev-vdW-DF2_zero_point_change_to_the_top_eV": 0.02, "rev-vdW-DF2_prefactor_over_the_top_at_300_°C_per_s": "2.6e+12", "log10_rate_constant_per_s": {"rev-vdW-DF2": [10.7, 11.0, 11.2], "r²SCAN+rVV10": [11.0, 11.2, 11.4], "optB88-vdW": [10.9, 11.2, 11.4], "RPBE": [11.2, 11.4, 11.6], "range": [0.5, 0.4, 0.4], "range_without_RPBE": [0.3, 0.2, 0.2]}}}, "in_rev-vdW-DF2": {"apart": {"Mo(NH)F*": "Mo to 4 Mo; F to 1 Mo; N to 1 Mo", "H*": "H to 4 Mo", "Mo(NH)*": "Mo to 4 Mo; N to 1 Mo", "HF*": "F to 1 Mo"}, "along_the_path": {"before": {"eV_against_the_top_on_the_structures_mesh": -2.13, "parting_Mo1–F2_Å": 1.89, "forming_F2–H5_Å": 2.5, "bonded": "Mo to 4 Mo; N to 2 Mo; H to 1 Mo"}, "top": {"eV_against_the_top_on_the_structures_mesh": 0.0, "parting_Mo1–F2_Å": 3.16, "forming_F2–H5_Å": 0.98, "bonded": "Mo to 4 Mo and 1 N; N to 2 Mo"}, "after": {"eV_against_the_top_on_the_structures_mesh": -0.16, "parting_Mo1–F2_Å": 3.63, "forming_F2–H5_Å": 1.01, "bonded": "Mo to 4 Mo; F to 1 Mo; N to 2 Mo"}}, "at_the_top": {"bonds_to_the_slab_Å": {"Mo1–Mo(s)": [2.38, 2.46, 3.0, 3.11], "Mo1–N(s)": [2.65], "N3–Mo(s)": [2.15, 2.29]}, "own_bonds_Å": {"Mo1–N3": 1.94, "N3–H4": 1.03, "F2–H5": 0.98}, "bader_charge_e": -0.46, "bader_charges_e": {"Mo1": 0.61, "F2": -0.76, "N3": -1.26, "H4": 0.37, "H5": 0.58}, "work_function_eV": {"clean": 4.15, "with_it": 4.15}, "d_band_centre_of_the_bonded_atoms_when_clean_eV": -0.3, "largest_move_of_a_slab_atom_Å": 0.23, "wavenumbers_cm-1": "93i 56 103 127 144 189 230 330 412 533 574 625 697 2990 3350", "structure_Å": "Mo1 0.00 0.00 1.39; F2 1.62 2.46 2.52; N3 0.01 -1.93 1.55; H4 -0.07 -2.58 2.34; H5 2.01 1.93 1.79; Mo(s) 1.46 0.68 -0.36; Mo(s) -1.44 -2.26 -0.19; N(s) -0.09 2.20 -0.08; Mo(s) 1.27 -2.22 -0.18; Mo(s) -1.74 0.64 -0.23"}}, "doubts": ["Some of these results are doubtful; see the notes after them."], "notes_on_the_results": {"doubts": ["Mo(NH)* had the program's warning on its electronic state: density in vacuum."]}, "run_times": ["a search for a fragment's poses with the learned potential PET-MAD (112 atoms): 628 s on 16 vCPUs (AMD EPYC).", "a search for a step's saddles with the learned potential PET-MAD, 2 runs (113 atoms): 2,347 to 6,500 s each on 16 vCPUs (AMD EPYC, Intel Xeon).", "rev-vdW-DF2 search for a saddle and its ends in our DFT code, with the learned potential PET-MAD choosing the steps, 2 runs (113 atoms): 1,618 to 3,485 s each on 16 vCPUs (Intel Xeon).", "rev-vdW-DF2 relaxation of a slab in our DFT code (108 atoms): 56 s on 16 vCPUs (AMD EPYC).", "rev-vdW-DF2 single point on a slab in our DFT code, with a search for lower electronic states, 3 runs (108 to 113 atoms): 31 to 1,487 s each on 16 vCPUs (AMD EPYC, Intel Xeon).", "r²SCAN+rVV10 single point on a slab in our DFT code, with a search for lower electronic states, 2 runs (108 to 113 atoms): 205 to 227 s each on 16 vCPUs (AMD EPYC).", "optB88-vdW single point on a slab in our DFT code, with a search for lower electronic states, 2 runs (108 to 113 atoms): 95 to 159 s each on 16 vCPUs (Intel Xeon).", "RPBE single point on a slab in our DFT code, with a search for lower electronic states, 2 runs (108 to 113 atoms): 66 to 122 s each on 16 vCPUs (AMD EPYC, Intel Xeon).", "searches for saddles and their ends with a learned potential, and not DFT (113 atoms): 34 s on one shared H100.", "rev-vdW-DF2 force constants of an adsorbate by finite differences in our DFT code (113 atoms): 804 s on 16 vCPUs (AMD EPYC)."]}